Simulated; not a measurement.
{"formula": "Sc4CAs", "space_group": "C2/c", "property": "electric field gradients and quadrupole couplings", "method": {"name": "r²SCAN", "program": "dft", "known_error": "In our tests on 74 crystals, none a known magnet or with a U, 83 quadrupole couplings lay typically 10% from the measured ones, but small ones can be far off, and in four salts with nearly degenerate d orbitals Fe's Mössbauer splittings were mostly 1.6 to 3 times too large."}, "notes": ["The gradients are for atoms at rest. Vzz is the tensor's principal value of largest size. A coupling is the size of eQVzz/h, for the isotope's tabulated quadrupole moment Q (Stone, IAEA, INDC(NDS)-0833, 2021). A site's number counts its element's sites in the structure's order.", "The gradients are those of the magnetic state, whose order, uneven filling of the orbitals or slight distortion can give a site a gradient or an asymmetry that the structure's symmetry forbids. Where it makes a site's atoms differ, the largest is given. An NQR line leaves out the hyperfine field of that order, which would split it."], "caution": "Some of these results are doubtful; see the notes after them.", "values": {"sites": {"Sc1": {"Vzz_1e21_V_per_m2": -3.02, "asymmetry": 0.37, "isotope": "45Sc", "quadrupole_coupling_size_MHz": 16.1, "highest_NQR_line_MHz": 3.39}, "Sc2": {"Vzz_1e21_V_per_m2": 3.94, "asymmetry": 0.99, "isotope": "45Sc", "quadrupole_coupling_size_MHz": 21.0, "highest_NQR_line_MHz": 4.01}, "C": {"Vzz_1e21_V_per_m2": -0.82, "asymmetry": 0.74}, "As": {"Vzz_1e21_V_per_m2": -4.73, "asymmetry": 0.03, "Vzz_axis": "at 24° to its shortest bond (to Sc)", "isotope": "75As", "quadrupole_coupling_size_MHz": 35.6, "highest_NQR_line_MHz": 17.8}}}, "structure": {"cell": {"a": 7.598, "b": 12.696, "c": 5.88, "beta": 125.11}, "sites": [["Sc", "8f", 0.1415, 0.2031, 0.1576], ["Sc", "8f", 0.2282, 0.0472, 0.7101], ["C", "4e", 0, 0.064, 0.25], ["As", "4e", 0, 0.6168, 0.25]], "relaxed_in": "r²SCAN", "starting_structure": "a calculated one from the Alexandria database"}, "ground_state": {"method": "r²SCAN", "program": "dft", "energy_above_hull_meV_per_atom": 93, "magnetic_order": "ferromagnetic", "kind_of_order_is_decided_in_this_method": false}, "notes_on_the_results": {"notes": ["By Löwdin's projections, As's p orbital along the axis of Vzz holds 1.42 electrons, and the two across it 1.41 each on average. These counts move charge from anions to cations, so they compare only between sites with like neighbours, and to about 0.03 electron. In our tests an imbalance of under 0.2 electron followed the gradient poorly.", "At Sc1, Sc2 and C, a coarser mesh of k-points may change the gradient by up to a quarter, or by 0.04 × 10²¹ V/m² where it is small.", "Where the asymmetry is near 1, Vzz's sign and axis say little.", "The remaining notes are on the crystal's structure and ground state.", "The magnetic order is undecided, since a rougher run with opposed spins, which are slight within the atomic spheres, ended near or below parallel spins and wasn't followed up. DFT often gives a metal weak moments that the real one lacks, so this one's may not be real."]}, "run_times": {"this_property": ["r²SCAN single point with electric field gradients, 2 runs (12 atoms, spin-polarised): 1.7 min (441 k-points) and 3.2 min (825 k-points) on 16 vCPUs (Intel Xeon).", "r²SCAN single point (12 atoms, 432 k-points, spin-polarised): 42 s on 16 vCPUs (AMD EPYC).", "Together these used 90 vCPU-minutes."]}}